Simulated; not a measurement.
{"formula": "C13H16I2N4O", "space_group": "P-1", "property": "spin–orbit splittings at the band edges", "method": {"name": "r²SCAN with spin–orbit coupling", "program": "dft", "known_error": "In our tests on 11 semiconductors with no atom heavier than tellurium, r²SCAN's split-off energies were typically 5% under the measured ones (in Carrier and Wei, arXiv:cond-mat/0403409), while its gaps are usually too narrow, and its spin splittings have had only one test against measurement (Sakano et al., arXiv:1205.3005)."}, "notes": ["The bands, and so the gap, were made self-consistent with spin–orbit coupling, with no atom moved.", "The crystal has an inversion, which with time reversal keeps every level twofold, so no band's spins are split.", "Coordinates of k are in the reciprocal axes of the conventional cell.", "The remaining notes are on the crystal's structure and ground state.", "In a crystal of molecules, the gap in r²SCAN+rVV10 was typically 35 to 45% narrower than by G₀W₀ in our tests.", "With spin–orbit coupling a gap in r²SCAN+rVV10 is usually too narrow, so it needn't be nearer the real one than the gap without."], "structure": {"cell": {"a": 7.702, "b": 10.423, "c": 10.434, "alpha": 102.4, "beta": 99.58, "gamma": 98.39}, "sites": [["C", "2i", 0.0161, 0.2168, 0.4137], ["C", "2i", 0.0565, 0.915, 0.6568], ["C", "2i", 0.0539, 0.9895, 0.3441], ["C", "2i", 0.0512, 0.7873, 0.9511], ["C", "2i", 0.0717, 0.6556, 0.9197], ["C", "2i", 0.1919, 0.885, 0.0305], ["C", "2i", 0.2287, 0.0294, 0.4163], ["C", "2i", 0.2537, 0.4844, 0.9335], ["C", "2i", 0.2556, 0.3909, 0.5552], ["C", "2i", 0.2936, 0.1604, 0.4864], ["C", "2i", 0.3374, 0.0641, 0.7896], ["C", "2i", 0.3533, 0.8494, 0.0798], ["C", "2i", 0.3662, 0.7147, 0.0476], ["H", "2i", 0.004, 0.886, 0.2915], ["H", "2i", 0.0312, 0.4254, 0.145], ["H", "2i", 0.061, 0.704, 0.5816], ["H", "2i", 0.0768, 0.1902, 0.0889], ["H", "2i", 0.1285, 0.4206, 0.8754], ["H", "2i", 0.1801, 0.9895, 0.0554], ["H", "2i", 0.1605, 0.4244, 0.6157], ["H", "2i", 0.269, 0.4507, 0.482], ["H", "2i", 0.2969, 0.8599, 0.717], ["H", "2i", 0.2974, 0.4532, 0.0252], ["H", "2i", 0.3137, 0.9553, 0.4181], ["H", "2i", 0.3561, 0.4813, 0.8726], ["H", "2i", 0.3863, 0.3979, 0.6174], ["H", "2i", 0.429, 0.1984, 0.5441], ["H", "2i", 0.4858, 0.6804, 0.0833], ["H", "2i", 0.4647, 0.0445, 0.1728], ["O", "2i", 0.2843, 0.1699, 0.8009], ["N", "2i", 0.1855, 0.2505, 0.4837], ["N", "2i", 0.2276, 0.6232, 0.9692], ["N", "2i", 0.2345, 0.9407, 0.7213], ["N", "2i", 0.4916, 0.949, 0.1573], ["I", "2i", 0.2204, 0.6575, 0.3303], ["I", "2i", 0.4549, 0.2855, 0.2301]], "relaxed_in": "r²SCAN+rVV10", "starting_structure": "a measured one from the Crystallography Open Database"}, "values": {"r²SCAN_gap_without_the_coupling_eV": 2.06, "r²SCAN_gap_with_the_coupling_eV": 1.91, "valence_top_at": "near k = (0.25, 0.33, 0)", "conduction_bottom_at": "near k = (0.19, 0.15, −0.02)", "valence_spin_splitting_meV": 0, "valence_spin_splitting_coefficient_α_eV_Å": 0, "conduction_spin_splitting_meV": 0, "conduction_spin_splitting_coefficient_α_eV_Å": 0}, "ground_state": {"method": "r²SCAN+rVV10", "program": "dft", "energy_above_hull_meV_per_atom": 191, "magnetic_order": "none"}, "notes_on_the_results": {"notes": ["Without the coupling, neither edge is a threefold level that lies clear of the other bands, so no split-off energy is given."]}, "run_times": {"this_property": ["r²SCAN single point, 2 runs (72 atoms): 6 s (12 k-points) and 17 s (60 k-points) on 16 vCPUs (AMD EPYC).", "r²SCAN single point with band energies, 3 runs (72 atoms, 12 k-points): from 15 s (bands at 31 k-points) to 77 s (bands at 70 k-points) on 16 vCPUs, summing to 2.0 min.", "r²SCAN+SOC single point with band energies (72 atoms, 12 k-points, with a search for the band edges over many further k-points): 82 s on 16 vCPUs (Intel Xeon).", "Together these used 61 vCPU-minutes."]}}